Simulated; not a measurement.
{"material": "amorphous Si₅₀Ge₂₂Ti₂₂Ba₆ oxide", "family": "optical oxide films and glasses", "design": {"base": "Si", "second": "Ge", "second_percent": 22, "third": "Ba", "third_percent": 6, "fourth": "Ti", "fourth_percent": 22}, "nominal_atomic_percent": {"Ba": 2.04, "Ge": 7.48, "O": 65.99, "Si": 17.01, "Ti": 7.48}, "method": "One cell of this glass, which learned potentials quenched from the melt and DFT then relaxed. One cell's values scatter about the glass's. Springs kept the hot anions from pairing. So fast a quench leaves more disorder than a real glass has, and the composition may really crystallise or unmix. VASP then calculated the cells in r²SCAN+rVV10 at one k-point, without spin. A learned potential proposes how the ions follow a strain or a field, and directions in which it slides are pinned. That can leave one cell's modulus a fifth too high. The moduli are Voigt's averages, an upper bound. Neighbours are counted within 1.32 times the cation's usual distance to its three nearest anions, and their means are over the cations. The mean bond length averages each kind of bond's median. The formation energy is from the elements' crystals and molecules, with no correction. The electrons' responses are plain r²SCAN's. The spectrum is of independent electrons on a finer mesh, with the empty bands raised by HSE06's shift. Tauc's line is fitted where α is 30,000 to 200,000 per cm, and no gap is given where it ends well below the cells' lowest transitions. The index is at 633 nm, from ε∞ in a finite field, with that spectrum's dispersion.", "check_against_measurements": {"summary": "Against measurements on dense films and bulk glasses of oxides and oxynitrides, this method's mean error, and its root-mean-square error in a change, were: density 1% low and 5% (45 cases); Young's modulus 18% low and 21% (29 cases); index 1% high and 3% (34 cases); dielectric constant κ 3% low and 37% (76 cases); Tauc gap 13% low and 23% (31 cases, and 1 with no value). Over amorphous materials of all sorts, they were 1% high and 2% for 50 bond lengths, and 1% high and 13% for 53 coordination numbers. No formation energy or thermal conductivity was compared.", "properties": {"density": {"bar": "met", "least_change_taken_as_resolved": "12%"}, "Young's modulus": {"bar": "missed, with an error in a change of 21% (23% among films), against a bar of 11% and 64% for predicting no change", "least_change_taken_as_resolved": "26%"}, "refractive index": {"bar": "missed, with an error in a change of 4.1% among films, against a bar of 3.5% and 19% for predicting no change", "least_change_taken_as_resolved": "7%"}, "dielectric constant κ": {"bar": "missed, with an error in a change of 37% (45% among films), against a bar of 15% and 90% for predicting no change", "least_change_taken_as_resolved": "57%"}, "Tauc gap": {"bar": "missed, with an error in a change of 23%, against a bar of 9% and 39% for predicting no change", "least_change_taken_as_resolved": "26%"}, "mean bond length": {"bar": "missed, with an error in a change of 2.7% among films, against a bar of 2% and 22% for predicting no change", "least_change_taken_as_resolved": "4%"}, "mean coordination number": {"bar": "missed, with an error in a change of 13% (15% among films), against a bar of 10% and 69% for predicting no change", "least_change_taken_as_resolved": "17%"}}}, "atoms_in_the_cell": {"Ba": 2, "Ge": 8, "O": 66, "Si": 17, "Ti": 7}, "density_g_per_cm3": 3.101, "youngs_modulus_gpa": 55.756, "mean_coordination": 4.471, "mean_bond_length_angstrom": 1.855, "formation_energy_ev_per_atom": -2.725, "static_dielectric_constant": 7.154, "refractive_index": 1.679, "tauc_gap_ev": 4.87, "bulk_modulus_gpa": 30.445, "shear_modulus_gpa": 23.333, "electronic_dielectric_constant": 2.75, "hse06_gap_between_levels_at_gamma_ev": 4.388, "failures": [], "structure_from_the_learned_potential": {"cubic_cell_side_angstrom": 11.406, "positions_angstrom": {"Ba": [[0.325, 7.859, 10.884], [2.454, 1.909, 9.736]], "Ge": [[10.794, 0.59, 8.359], [6.659, 6.449, 0.993], [10.89, 3.871, 8.957], [5.669, 11.19, 10.726], [3.285, 6.518, 9.462], [10.836, 8.426, 6.533], [9.143, 5.853, 7.29], [10.483, 2.027, 0.786]], "O": [[8.374, 6.731, 8.567], [2.668, 9.759, 6.905], [10.651, 6.722, 6.927], [4.131, 11.123, 9.889], [2.305, 8.103, 3.478], [4.901, 3.465, 3.153], [0.538, 6.193, 4.008], [8.383, 10.052, 1.096], [4.584, 3.731, 11.168], [0.686, 5.028, 9.257], [9.717, 4.325, 7.772], [8.522, 2.075, 8.673], [7.824, 5.243, 1.484], [2.725, 4.043, 4.509], [0.404, 9.785, 1.517], [7.839, 9.293, 3.734], [4.346, 7.866, 9.668], [7.189, 3.339, 10.592], [5.778, 1.203, 3.983], [0.948, 4.295, 6.772], [5.248, 2.412, 9.019], [5.682, 1.38, 0.045], [2.71, 8.729, 0.629], [2.129, 6.742, 5.995], [9.73, 4.698, 4.196], [8.853, 2.766, 5.953], [5.352, 3.051, 5.782], [2.948, 4.326, 1.778], [3.526, 10.63, 2.479], [9.004, 8.573, 10.317], [6.118, 10.437, 2.401], [9.763, 3.657, 10.301], [9.818, 3.575, 1.381], [2.671, 1.943, 2.981], [3.347, 5.315, 8.187], [9.613, 7.392, 3.985], [7.257, 10.967, 9.958], [2.066, 9.698, 9.606], [4.831, 9.909, 5.112], [10.217, 10.048, 3.6], [9.008, 1.407, 11.244], [3.188, 2.475, 7.15], [10.238, 11.016, 9.717], [0.004, 2.236, 8.588], [9.339, 9.086, 5.94], [3.146, 0.245, 4.934], [10.421, 0.787, 2.06], [1.124, 11.177, 3.374], [10.383, 5.998, 1.943], [1.777, 7.219, 8.853], [7.295, 3.585, 4.088], [2.973, 5.787, 11.037], [4.515, 0.187, 7.162], [0.582, 2.037, 0.03], [8.06, 5.373, 6.014], [1.082, 1.816, 5.113], [6.927, 7.9, 1.854], [9.461, 6.086, 11.03], [0.149, 9.132, 7.933], [9.635, 0.531, 7.05], [1.041, 0.088, 7.978], [5.338, 9.663, 0.082], [6.934, 6.795, 10.706], [6.907, 1.25, 6.918], [0.516, 8.593, 5.195], [5.059, 5.887, 1.273]], "Si": [[3.918, 4.939, 0.641], [9.38, 5.104, 1.012], [7.333, 9.419, 2.194], [8.429, 7.05, 10.151], [8.561, 2.584, 10.183], [1.959, 0.968, 4.076], [1.572, 9.951, 8.103], [10.407, 6.041, 3.571], [8.487, 4.076, 5.062], [5.691, 2.733, 10.534], [11.128, 10.843, 2.562], [5.875, 2.805, 4.273], [9.279, 8.949, 4.304], [3.285, 3.464, 3.118], [8.433, 1.667, 7.079], [3.776, 10.652, 6.106], [1.465, 7.362, 4.663]], "Ti": [[5.141, 1.897, 7.201], [2.223, 9.456, 2.231], [4.961, 11.016, 3.617], [2.041, 3.148, 5.966], [1.659, 5.809, 7.539], [3.717, 9.327, 10.581], [8.77, 10.425, 10.719]]}}, "structure_relaxed_by_dft": {"cubic_cell_side_angstrom": 11.341, "positions_angstrom": {"Ba": [[0.331, 7.69, 10.853], [2.451, 1.801, 9.729]], "Ge": [[10.772, 0.584, 8.27], [6.582, 6.479, 1.01], [10.855, 3.868, 8.846], [5.677, 11.115, 10.698], [3.311, 6.469, 9.38], [10.767, 8.381, 6.516], [9.037, 5.841, 7.233], [10.414, 2.018, 0.787]], "O": [[8.25, 6.759, 8.473], [2.7, 9.63, 6.886], [10.582, 6.668, 6.889], [4.138, 11.044, 9.856], [2.341, 8.09, 3.479], [4.831, 3.483, 3.166], [0.536, 6.209, 3.921], [8.42, 9.992, 1.106], [4.602, 3.75, 11.14], [0.627, 5.112, 9.213], [9.539, 4.318, 7.812], [8.515, 1.997, 8.606], [7.733, 5.253, 1.495], [2.627, 3.99, 4.522], [0.391, 9.688, 1.484], [7.757, 9.319, 3.748], [4.382, 7.808, 9.593], [7.192, 3.332, 10.498], [5.678, 1.22, 4.033], [0.857, 4.25, 6.819], [5.221, 2.391, 8.984], [5.674, 1.382, 0.077], [2.71, 8.624, 0.63], [2.121, 6.666, 5.942], [9.694, 4.677, 4.142], [8.847, 2.756, 5.903], [5.334, 3.12, 5.794], [2.882, 4.32, 1.78], [3.532, 10.588, 2.421], [8.992, 8.523, 10.254], [6.152, 10.531, 2.308], [9.81, 3.54, 10.248], [9.709, 3.555, 1.378], [2.636, 1.918, 2.964], [3.333, 5.239, 8.125], [9.508, 7.356, 3.954], [7.252, 10.894, 9.908], [2.073, 9.651, 9.591], [4.817, 9.837, 5.047], [10.167, 9.972, 3.602], [8.945, 1.358, 11.192], [3.148, 2.435, 7.096], [10.239, 10.974, 9.658], [0.068, 2.233, 8.477], [9.255, 9.023, 5.939], [3.101, 0.208, 4.924], [10.364, 0.78, 2.07], [1.138, 11.066, 3.321], [10.298, 5.995, 1.88], [1.818, 7.212, 8.763], [7.261, 3.537, 4.036], [2.931, 5.752, 10.953], [4.498, 0.177, 7.127], [0.602, 1.996, 0.069], [7.987, 5.347, 5.932], [1.011, 1.76, 5.081], [6.858, 7.915, 1.897], [9.342, 5.998, 10.903], [0.151, 9.063, 7.924], [9.616, 0.498, 6.949], [1.083, 0.066, 7.888], [5.347, 9.567, 0.098], [6.85, 6.823, 10.653], [6.872, 1.243, 6.838], [0.522, 8.56, 5.186], [4.972, 5.93, 1.3]], "Si": [[3.873, 4.937, 0.657], [9.273, 5.076, 0.983], [7.313, 9.434, 2.181], [8.341, 7.034, 10.066], [8.551, 2.536, 10.106], [1.93, 0.931, 4.057], [1.595, 9.858, 8.074], [10.334, 6.033, 3.513], [8.451, 4.05, 5.001], [5.687, 2.734, 10.495], [11.055, 10.752, 2.535], [5.818, 2.825, 4.277], [9.188, 8.911, 4.303], [3.214, 3.45, 3.12], [8.408, 1.632, 7.002], [3.772, 10.558, 6.074], [1.468, 7.339, 4.632]], "Ti": [[5.115, 1.897, 7.162], [2.22, 9.405, 2.203], [4.956, 10.953, 3.567], [1.937, 3.09, 5.974], [1.642, 5.782, 7.51], [3.729, 9.245, 10.536], [8.782, 10.377, 10.655]]}}, "run_times": ["melt and quench on the learned potential PET-MAD-S 1.6 (with VASP's single points, to correct its pressure), 6 runs (100 atoms): 7,381 to 8,745 s each on 4 vCPUs (AMD EPYC).", "r²SCAN+rVV10 relaxation in VASP, 6 runs (100 atoms): 1,038 to 4,173 s each on 16 vCPUs (AMD EPYC, Intel Xeon).", "r²SCAN response to a field in VASP, 4 runs (100 atoms): 1,150 to 3,427 s each on 16 vCPUs (AMD EPYC, Intel Xeon).", "r²SCAN+rVV10 force constants in VASP, 4 runs (100 atoms): 980 to 1,904 s each on 16 vCPUs (AMD EPYC, Intel Xeon).", "r²SCAN+rVV10 elastic constants in VASP, 5 runs (100 atoms): 1,696 to 2,998 s each on 16 vCPUs (AMD EPYC, Intel Xeon).", "HSE06 levels in VASP, 4 runs (100 atoms): 213 to 247 s each on 16 vCPUs (AMD EPYC, Intel Xeon).", "r²SCAN optical spectrum in VASP, 4 runs (100 atoms): 583 to 1,034 s each on 16 vCPUs (AMD EPYC, Intel Xeon).", "r²SCAN response to a field in VASP (again, by damped steps, as the Born charges had missed their sum rule), 3 runs (100 atoms): 2,208 to 2,830 s each on 16 vCPUs (AMD EPYC, Intel Xeon).", "r²SCAN+rVV10 elastic constants in VASP, with no result: 2,556 s on 16 vCPUs (Intel Xeon)."]}